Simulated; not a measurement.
{"formula": "Y2NiIrAl", "space_group": "Imm2", "property": "orbital make-up of the electronic states", "method": {"name": "r²SCAN, with Löwdin's projections of the states", "program": "our DFT code", "known_error": "In our tests on 61 crystals, our DFT code and VASP agreed within 0.05 eV on a centre and 1 point on a share nine times in ten, but another choice of orbitals often changes a share by 10 to 60% of itself, and typically moves a centre by 0.1 eV, or by 0.3 for an early metal's d and 0.7 for a metal's p."}, "notes": ["Our DFT code projects the states on free atoms' orbitals, made orthogonal by Löwdin's method, and our own script averages over energy, so counts and shares are approximate.", "A shell's centre is the mean energy of the middle 80% of its filled states, over all its element's atoms, and its marks are the means around their 10% and 90% points. Its count includes its share of the bonds, so a formally empty shell has one too.", "Energies are from the Fermi level, and states are counted down to −12 eV, or −17 for Y 4d and Al 3p. A shell may have gaps between its marks, so its centre is a mean and needn't be a level. Weight in a distant band can pull a mark far out, and the centre too.", "Densities of states are of both spins, and are converged to about 5%, except beside narrow peaks and in dips. Those at the Fermi level are averaged over about 0.1 eV, so beside a steep edge they take in its tail.", "The rest of the states lies in shells that aren't named, such as most elements' outer s, or in no orbital, as between the atoms. Most metals' empty p shells aren't projected on, so their neighbours' counts and shares take in part of that weight.", "The d shell of Y is wide enough to take in part of the neighbours' states, so its weight in the filled states and at the Fermi level can be too high.", "These states are calculated without spin–orbit coupling, which would split Ir 5d."], "structure": {"cell": {"a": 4.145, "b": 8.469, "c": 5.538}, "sites": [["Y", "4d", 0, 0.2996, 0], ["Ni", "2a", 0, 0, 0.2517], ["Ir", "2a", 0, 0, 0.7241], ["Al", "2b", 0, 0.5, 0.5003]], "relaxed_in": "r²SCAN", "starting_structure": "a calculated one from the Open Quantum Materials Database"}, "values": {"filled_shells": {"Y 4d": {"electrons_per_atom": 2.1, "centre_eV": -2.48, "lower_mark_eV": -5.0, "upper_mark_eV": -0.4}, "Ni 3d": {"electrons_per_atom": 8.9, "centre_eV": -1.94, "lower_mark_eV": -3.0, "upper_mark_eV": -1.1}, "Ir 5d": {"electrons_per_atom": 8.1, "centre_eV": -2.86, "lower_mark_eV": -4.0, "upper_mark_eV": -1.3}, "Al 3p": {"electrons_per_atom": 2.4, "centre_eV": -2.88, "lower_mark_eV": -5.1, "upper_mark_eV": -0.4}}, "states_at_the_fermi_level_per_eV_per_atom": 0.74, "mean_states_per_eV_per_atom_in_ranges_from_the_fermi_level": {"−1.5 to 0 eV": 0.72, "−0.3 to 0 eV": 0.66, "0 to 0.3 eV": 0.7, "0 to 1.5 eV": 0.75}, "shares_at_the_fermi_level_percent": {"Y 4d": 39, "Al 3p": 22, "Ni 3d": 14, "Ir 5d": 12, "the rest": 13}, "states_at_the_fermi_level_per_eV_per_atom_of_its_element": {"Y 4d": 0.72, "Ni 3d": 0.5, "Ir 5d": 0.46, "Al 3p": 0.79}}, "ground_state": {"method": "r²SCAN", "program": "our DFT code", "energy_above_hull_meV_per_atom": 3, "magnetic_order": "none"}, "notes_on_the_results": {"notes": ["Within 1.5 eV of the Fermi level the density of states, per eV and atom and averaged over about 0.1 eV, is highest (1.14) at −1.25 eV. Within 1.5 eV of the Fermi level it is lowest (0.48) at −0.40 eV."]}, "run_times": {"this_property": ["Our DFT code, r²SCAN single point with density of states (5 atoms, 11×11×11 k-mesh, 20×20×20 k-mesh for the density of states): 42 s on 16 vCPUs (AMD EPYC)."]}}